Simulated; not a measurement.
{"formula": "InAl4Sb5", "space_group": "Imm2", "property": "doping limits", "method": {"name": "r²SCAN+rVV10 supercells of the charged native defects, at one k-point, corrected for their size, and set against HSE06's band edges", "program": "VASP 6.6.1, with our DFT code for the band edges and the permittivity, and pydefect 0.10.1 for the correction", "known_error": "Where two crystals' limits differed by 0.75 eV or more, the one with the lower value had reached the higher measured carrier density in 26 of 26 p-type pairs, mostly against three oxides, and 36 of 47 n-type ones, and in wide gaps the limits can be too hopeful by 0.7 eV or more."}, "notes": ["A limit is the Fermi level at which the first of these native defects costs nothing, and says nothing of whether a dopant dissolves or is shallow.", "The remaining notes are on the crystal's structure and ground state.", "The gap in r²SCAN+rVV10 is typically 20 to 30% too narrow, by our tests.", "With spin–orbit coupling a gap in r²SCAN+rVV10 is usually too narrow, so it needn't be nearer the real one than the gap without."], "caution": "Some of these results are doubtful; see the notes after them.", "values": {"host_band_gap_eV": 1.6, "p_type_limit_above_valence_band_eV": -0.56, "n_type_limit_below_conduction_band_eV": 0.07, "growth_for_these_limits": "the best for each doping"}, "structure": {"cell": {"a": 4.401, "b": 22.021, "c": 6.23}, "sites": [["In", "2a", 0, 0, 0], ["Al", "4d", 0, 0.2021, 0.0005], ["Al", "4d", 0, 0.3975, 0.9989], ["Sb", "2b", 0, 0.5, 0.2244], ["Sb", "4d", 0, 0.1053, 0.2564], ["Sb", "4d", 0, 0.3, 0.2548]], "relaxed_in": "r²SCAN+rVV10", "starting_structure": "a calculated one, made by putting other elements into a structure from the Materials Project or the Crystallography Open Database and relaxing it with the learned potential PET-OMat"}, "ground_state": {"method": "r²SCAN+rVV10", "program": "our DFT code", "energy_above_hull_meV_per_atom": 3, "magnetic_order": "none"}, "notes_on_the_results": {"notes": ["The limits are from vacancies of In, Al and Sb; interstitial In, Al and Sb; the antisites Sb on Al, Sb on In, Al on Sb, In on Sb and In on Al. Net charges are in brackets, with any spin. With its electrons paired, each is taken at its usual charges, or, if it has none, at growing charges of both signs, up to one that is too great for it, and beyond 4 only as far as its ions' full charges lead. Unpaired electrons are tried where one of those states has a level for them. A listed state needn't be the defect's stable one anywhere in the gap, and at a high charge may include carriers that the host traps beside it. The supercell has 50 atoms, and its images lie 10.8 Å apart. There, at one mean-value k-point, away from Γ, VASP relaxed 71 defect structures with PBEsol, and then, with r²SCAN+rVV10, each defect's best at each charge that it held. A relaxation stops, often at its first step in the second functional, once it is predicted to gain under 4 meV more in the first or 8 meV in the second, and that gain is counted. One that runs out of steps may have up to 50 meV left. The size correction (after Kumagai and Oba) uses a static permittivity of 12.3.", "Aligned by the mean electrostatic potential, HSE06's valence-band top lies 0.18 eV below r²SCAN+rVV10's, and its conduction-band bottom 0.15 eV above r²SCAN+rVV10's, whose gap is 1.27 eV with the supercell's settings. These values leave out spin–orbit coupling, which narrows the ground state's gap by 0.18 eV. The chemical potentials are bounded by the crystal's competing phases, calculated in our DFT code with r²SCAN+rVV10 at 0 K. Any lower form of its own formula is ignored. These energies put the crystal 3 meV per atom above its competing phases of other formulas, which is within the functional's error, so it is taken as level with them, which narrows the chemical potentials' range or fixes them.", "p-type limit: −0.56 eV, counted from the valence-band top into the gap, and so inside the band. Only with the Fermi level there would interstitial Al (3+), Sb on Al (2+) and Sb on In (2+) cost nothing. This is with chemical potentials, counted from the elements at 0 K, of −0.07 eV for In, −0.14 eV for Al and −0.33 eV for Sb, in equilibrium with solid AlSb from the Materials Project and solid InAlSb₂ from Alexandria. The limit depends on how stable solid InAlSb₂ really is, for which only a predicted structure was used.", "In that growth, with the Fermi level at the valence-band top, the formation energies, in the order in which the donors would pin it, are 1.69 eV for interstitial Al (3+), 1.13 eV for Sb on Al (2+), 1.14 eV for Sb on In (2+), 2.37 eV for interstitial In (3+), 1.65 eV for interstitial Al (2+, spin 1/2), 2.84 eV for interstitial Sb (3+), 2.87 eV for the Sb vacancy (3+), 2.04 eV for interstitial In (2+, spin 1/2), 2.81 eV for the Sb vacancy (2+, spin 1/2), 1.41 eV for Sb on In (+, spin 1/2), 1.45 eV for Sb on Al (+, spin 1/2), 3.04 eV for interstitial Sb (2+, spin 1/2), 1.96 eV for the Sb vacancy (+), 1.98 eV for interstitial Al (+), 2.00 eV for interstitial In (+) and 2.84 eV for interstitial Sb (+). Where a defect costs more at a greater charge, by these energies it never takes that charge with the Fermi level in the gap. Interstitial Al (3+) has 4 Sb at 2.72 to 2.76 Å, 4 Al at 3.21 to 3.26 Å and 2 In at 3.23 to 3.26 Å.", "n-type limit: 0.07 eV, counted from the conduction-band bottom into the gap. With the Fermi level there, the Al vacancy (3−) costs nothing. By HSE06's edges that is too near the edge to tell whether n-type doping is hindered. This is with chemical potentials, counted from the elements at 0 K, of 0.00 eV for In, −0.07 eV for Al and −0.41 eV for Sb, in equilibrium with elemental In, solid AlSb from the Materials Project and solid InAlSb₂ from Alexandria.", "In that growth, with the Fermi level at the conduction-band bottom, the formation energies, in the order in which the acceptors would pin it, are −0.21 eV for the Al vacancy (3−), −0.09 eV for In on Sb (2−), −0.13 eV for the In vacancy (3−), 0.06 eV for Al on Sb (2−), 0.76 eV for the Sb vacancy (3−), 0.52 eV for the In vacancy (2−, spin 1/2), 1.11 eV for the Sb vacancy (4−, spin 1/2), 0.70 eV for the Al vacancy (2−, spin 1/2), 1.09 eV for the Sb vacancy (2−, spin 1/2), 0.59 eV for In on Sb (−, spin 1/2), 0.89 eV for Al on Sb (−, spin 1/2), 4.47 eV for interstitial Sb (4−, spin 1/2), 3.71 eV for interstitial Sb (3−), 1.42 eV for the Sb vacancy (−), 3.70 eV for interstitial Sb (2−, spin 1/2) and 2.71 eV for interstitial Sb (−). Where a defect costs more at a greater charge, by these energies it never takes that charge with the Fermi level in the gap. Around the Al vacancy (3−), its 4 nearest Sb (at first 2.67 Å away) move about 0.3 Å inwards.", "In on Al (2−) and In on Al (−) are left out, since each doesn't hold that charge here, and gives electrons to the conduction band or to distant atoms. Whether a defect holds a charge was tested only in PBEsol or r²SCAN, so a state that is left out might be held with the Fermi level between r²SCAN's band edge and HSE06's. The n-type limit lies beyond r²SCAN's own band edge, so such a state could pin the Fermi level sooner. A hole or an electron in a wide orbital that is made of a band's own states is taken to move with that band's edge from r²SCAN to HSE06. The formation energies above include that change, which is 0.18 eV for the Sb vacancy (2+, spin 1/2), 0.37 eV for interstitial In (3+), 0.18 eV for interstitial In (2+, spin 1/2), 0.18 eV for the Al vacancy (2−, spin 1/2) and 0.15 eV for interstitial Sb (4−, spin 1/2)."]}, "run_times": {"this_property": ["Our DFT code, r²SCAN single point, 2 runs (10 atoms): 10 s (25 k-points) and 25 s (120 k-points) on 4 vCPUs (Intel Xeon).", "Our DFT code, r²SCAN single point with band energies, 5 runs (10 atoms): from 6 s (25 k-points, bands at 7 k-points) to 62 s (25 k-points, bands at 63 k-points) on 4 vCPUs, summing to 1.8 min.", "Our DFT code, HSE06 single point with band energies (10 atoms, 64 k-points, bands at 3 k-points): 3.0 min on 16 vCPUs (AMD EPYC).", "Our DFT code, r²SCAN DFPT Γ-point phonons, permittivity and Born charges with their ground state (10 atoms, 80 k-points, 280-point k-mesh for the density and further k-points of its own for the field's response): 2.2 min on 16 vCPUs (AMD EPYC).", "pydefect, finite-size charge corrections, 104 runs: 2 to 4 s each on 4 vCPUs, summing to 4.6 min.", "Its runs, timed or not, include those on the perfect crystal, and any on an element, but not those behind its hull of competing phases."]}}